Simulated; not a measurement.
{"formula": "La3YSe6", "space_group": "R-3", "property": "effective masses", "method": {"name": "r²SCAN+rVV10 without spin–orbit coupling or phonons, as the bare bands' conductivity masses, averaged over each edge's carriers at 300 K", "program": "The DFT code and BoltzTraP2 26.3.1", "known_error": "In our tests against HSE06 with spin–orbit coupling, r²SCAN's mean masses were 8% off for the electrons of 12 semiconductors and 13% off for the holes of nine, which were mostly too light."}, "notes": ["A carrier's mass is the harmonic mean over directions.", "The distance to the next band is the least at one k-point, among the states within 0.1 eV of the edge.", "Spin–orbit coupling splits a degenerate valence top, and can make the holes' density-of-states mass lighter.", "Coordinates of k are in the reciprocal axes of the conventional cell.", "The remaining notes are on the crystal's structure and ground state.", "The gap in r²SCAN+rVV10 is typically 20 to 30% too narrow, by our tests."], "caution": "Some of these results are doubtful; see the notes after them.", "structure": {"cell": {"a": 12.41, "c": 14.558}, "sites": [["La", "18f", 0.0499, 0.2709, 0.2002], ["Y", "3a", 0, 0, 0], ["Y", "3b", 0, 0, 0.5], ["Se", "18f", 0.022, 0.2067, 0.3984], ["Se", "18f", 0.032, 0.1927, 0.8815]], "relaxed_in": "r²SCAN+rVV10", "starting_structure": "a calculated one from the Alexandria database"}, "values": {"electron_mass_mₑ": 2.8, "electron_masses_by_direction_mₑ": {"in the ab plane": 3.3, "along c": 2.2}, "electron_density_of_states_mass_mₑ": 6.4, "effective_density_of_conduction_states_at_300_K_per_cm3": 4e+20, "conduction_bottom_at": "near k = (0.34, −0.17, 0.08)", "distance_to_the_next_conduction_band_eV": 0.0, "hole_mass_mₑ": 1.6, "hole_masses_by_direction_mₑ": {"in the ab plane": 1.2, "along c": 3.3}, "hole_density_of_states_mass_mₑ": 2.4, "effective_density_of_valence_states_at_300_K_per_cm3": 9.2e+19, "valence_top_at": "Γ", "distance_to_the_next_valence_band_eV": 0.0}, "ground_state": {"method": "r²SCAN+rVV10", "program": "dft", "energy_above_hull_meV_per_atom": 79, "magnetic_order": "none"}, "notes_on_the_results": {"notes": ["The conduction band comes within 0.02 eV of its bottom at Γ too.", "Two bands meet at the valence top, to within 5 meV.", "HSE06 puts a band edge in another valley, so the masses may differ from these.", "The remaining notes are on the crystal's structure and ground state.", "The crystal lies 79 meV per atom above another structure of this formula, one built by analogy with a form of La₃LuSe₆, in space group Pnnm."]}, "run_times": {"this_property": ["r²SCAN+rVV10 single point with band energies, 6 runs (20 atoms, 3×3×3 k-mesh): from 13 s (bands at 19 k-points) to 95 s (bands at 320 k-points) on 16 vCPUs (AMD EPYC), summing to 5.5 min.", "r²SCAN+rVV10 single point with band energies (20 atoms, 3×3×3 k-mesh, bands at 1 k-point): 18 s on 4 vCPUs (AMD EPYC).", "BoltzTraP2, band interpolation and Boltzmann transport (20 atoms, 12 bands, 421 irreducible k-points): 12 s on 4 vCPUs (Intel Xeon).", "Together these used 91 vCPU-minutes."]}}